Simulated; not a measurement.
{"formula": "RbNaZn2Br6", "space_group": "C2/c", "property": "spin–orbit splittings at the band edges", "method": {"name": "r²SCAN with spin–orbit coupling", "program": "dft", "known_error": "In our tests on 11 semiconductors with no atom heavier than tellurium, r²SCAN's split-off energies were typically 5% under the measured ones (in Carrier and Wei, arXiv:cond-mat/0403409), while its gaps are usually too narrow, and its spin splittings have had only one test against measurement (Sakano et al., arXiv:1205.3005)."}, "notes": ["The bands, and so the gap, were made self-consistent with spin–orbit coupling, with no atom moved.", "The crystal has an inversion, which with time reversal keeps every level twofold, so no band's spins are split.", "The remaining notes are on the crystal's structure and ground state.", "The gap of a halide in r²SCAN+rVV10 is typically 25 to 35% too narrow, by our tests."], "values": {"r²SCAN_gap_without_the_coupling_eV": 4.03, "r²SCAN_gap_with_the_coupling_eV": 3.95, "valence_top_at": "Γ", "conduction_bottom_at": "Γ", "valence_spin_splitting_meV": 0, "valence_spin_splitting_coefficient_α_eV_Å": 0, "conduction_spin_splitting_meV": 0, "conduction_spin_splitting_coefficient_α_eV_Å": 0}, "structure": {"cell": {"a": 14.109, "b": 14.642, "c": 6.919, "beta": 103.45}, "sites": [["Rb", "4e", 0, 0.1265, 0.25], ["Na", "4e", 0, 0.5998, 0.25], ["Zn", "8f", 0.2058, 0.4177, 0.1944], ["Br", "8f", 0.1211, 0.2889, 0.0401], ["Br", "8f", 0.1255, 0.0759, 0.7208], ["Br", "8f", 0.1331, 0.4474, 0.4897]], "relaxed_in": "r²SCAN+rVV10", "starting_structure": "a calculated one from the Alexandria database"}, "ground_state": {"method": "r²SCAN+rVV10", "program": "dft", "energy_above_hull_meV_per_atom": 58, "magnetic_order": "none"}, "notes_on_the_results": {"notes": ["Without the coupling, neither edge is a threefold level that lies clear of the other bands, so no split-off energy is given."]}, "run_times": {"this_property": ["r²SCAN single point (20 atoms, 16 k-points): 20 s on 4 vCPUs (Intel Xeon).", "r²SCAN single point (20 atoms, 75 k-points): 12 s on 16 vCPUs (Intel Xeon).", "r²SCAN single point with band energies (20 atoms, 16 k-points, bands at 46 k-points): 13 s on 16 vCPUs (Intel Xeon).", "r²SCAN single point with band energies (20 atoms, 16 k-points, bands at 5 k-points): 25 s on 4 vCPUs (Intel Xeon).", "r²SCAN+SOC single point with band energies (20 atoms, 16 k-points, with a search for the band edges over many further k-points): 35 s on 16 vCPUs (Intel Xeon).", "Together these used 19 vCPU-minutes."]}}